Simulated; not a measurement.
{"formula": "MnO", "space_group": "Fm-3m", "property": "relaxed structure and ground state", "method": {"name": "PBE+U (U = 3.9 eV on Mn)", "program": "dft", "in_general": "The crystal is relaxed with density functional theory in a plane-wave PAW code, using PBE+U, with spin. That is PBE, a GGA functional, with Dudarev's U of 2.4 eV on V, 2.8 eV on Cr, 3.9 eV on Mn, 3.5 eV on Fe, 3.32 eV on Co, 6.2 eV on Ni, 4.38 eV on Mo and 6.2 eV on W. DFT starts from a learned potential's guess (PET-MAD or PET-OMat) where that lies near the starting structure, and from the starting structure too where the guess goes far. A few collinear magnetic orders are tried wherever a moment survives, and the relaxation keeps the starting symmetry unless such an order, or an order of the orbitals, lowers it. All this is at 0 K, for perfectly ordered crystals, without zero-point energy, spin–orbit coupling or long-range dispersion forces. Each U acts on the metal's d orbitals, made orthogonal to its neighbours' orbitals. The values are those that Wang et al. use (2021, Sci. Rep. 11, 15496), but we refitted V's, Cr's and Fe's to measured enthalpies, since theirs act on other orbitals and are too strong on these. With a U the d electrons can settle in several states, so the DFT code searches for the lowest within the cell. Where its orbitals have less symmetry than the crystal, the atoms are free to follow.", "caveats": ["The reference energies of O₂, F₂, Cl₂ and each metal with a U, and most values of U, were fitted to measured formation enthalpies, which may have included this crystal's."]}, "structure": {"cell": {"a": 4.51}, "sites": [["Mn", "4a", 0, 0, 0], ["O", "4b", 0.5, 0.5, 0.5]], "relaxed_in": "PBE+U (U = 3.9 eV on Mn)", "starting_structure": "a measured one from the Crystallography Open Database", "before_relaxation": {"space_group": "Fm-3m", "cell": {"a": 4.446}, "sites": [["Mn", "4a", 0, 0, 0], ["O", "4b", 0.5, 0.5, 0.5]]}}, "values": {"volume_Å3_per_atom": 11.46, "density_g_per_cm3": 5.14, "formation_energy_eV_per_atom": -1.988, "band_gap_eV": 1.6, "least_direct_gap_eV": 2.19, "magnetic_order": "antiferromagnetic", "net_spin_moment_μB_per_formula_unit": 0.0, "largest_atomic_spin_moment_μB": 4.27}, "measured": ["Measured at an unlisted temperature: a = 4.446 Å (Zhang, Physics and Chemistry of Minerals, 1999; COD 9006658). The relaxed volume is 4.4% larger."], "notes_on_the_results": {"notes": ["Relaxed MnO: space group Fm-3m, 2 atoms in the primitive cell, 11.46 Å³ per atom, 5.14 g/cm³", "Neighbours: Mn has 6 O at 2.25 Å [MnO₆ octahedron]. O has 6 Mn at 2.25 Å. The shortest Mn–Mn distance is 3.19 Å.", "Formation energy: −1.988 eV per atom, from Mn's fitted energy and O₂'s fitted energy.", "Magnetism: antiferromagnetic, with no net moment. Spins are opposed in half of the Mn–Mn pairs at 3.19 Å and in all at 4.51 Å. The spins form alternating (111) layers, 2.6 Å apart. The pairs that O bridges at over 140° are Mn–O–Mn at 4.51 Å (180°), all opposed. The moments within atomic spheres, whose radii are about 0.4 of each atom's shortest bond and so grow with it, are Mn ±4.27 μB.", "This is the lowest state found from six collinear starts. On the structure relaxed from parallel spins, rougher runs with fewer k-points give the states these energies in meV per Mn, by the share of Mn–Mn pairs that are opposed: this order (half at 3.21 Å and all at 4.53 Å), −60; 2/3 at 3.21 Å and 1/3 at 4.53 Å, −56; 2/3 at 3.21 Å and none at 4.53 Å, −45; 1/3 at 3.21 Å and 1/3 at 4.53 Å, −34; parallel, 0. With each relaxed and with the full k-points, this state lies 64 meV per Mn below parallel spins. The list leaves out further states, from −33 up. In the list, the state at 0 is a metal.", "This order strains the crystal by up to 1.3%, which is averaged out in the structure above.", "Occupations of the d shells' natural orbitals, out of 1 for each spin, with U = 3.9 eV on Mn: Mn, majority 1.00 × 3, 0.99 × 2 and minority 0.09 × 2, 0.03 × 3.", "Band gap (PBE+U): 1.60 eV, indirect. The least direct gap is 2.19 eV. That is in the zone of the magnetic cell, which is twice as large as the crystal's primitive cell and folds its bands."]}, "run_times": {"this_calculation": ["PBE+U single point, 11 runs (spin-polarised): from 1 s (2 atoms, 1,024 k-points, light settings) to 20 s (8 atoms, 256 k-points, light settings) on 4 vCPUs (Intel Xeon), summing to 85 s.", "PBE+U search for the lowest filling of the orbitals (2 atoms, 5×5×5 k-mesh, spin-polarised, light settings): 4 s on 4 vCPUs (Intel Xeon).", "PBE+U relaxation, 4 runs (spin-polarised): from 4 s (2 atoms, 9×9×9 k-mesh, 5 steps) to 42 s (2 atoms, 21×21×21 k-mesh, 3 steps) on 4 vCPUs (Intel Xeon), summing to 59 s.", "PBE+U single point with band energies, 2 runs (4 atoms, 864 k-points, spin-polarised): 3 s (bands at 18 k-points) and 4 s (bands at 150 k-points) on 4 vCPUs (Intel Xeon).", "Together these used 10 vCPU-minutes."]}}